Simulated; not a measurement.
{"formula": "Sr2BiSbO6", "space_group": "P2_1/c", "property": "spin–orbit splittings at the band edges", "method": {"name": "r²SCAN with spin–orbit coupling", "program": "dft", "known_error": "In our tests on 11 semiconductors with no atom heavier than tellurium, r²SCAN's split-off energies were typically 5% under the measured ones (in Carrier and Wei, arXiv:cond-mat/0403409), while its gaps are usually too narrow, and its spin splittings have had only one test against measurement (Sakano et al., arXiv:1205.3005)."}, "notes": ["The bands, and so the gap, were made self-consistent with spin–orbit coupling, with no atom moved.", "The crystal has an inversion, which with time reversal keeps every level twofold, so no band's spins are split.", "Coordinates of k are in the reciprocal axes of the conventional cell.", "The remaining notes are on the crystal's structure and ground state.", "With spin–orbit coupling a gap in r²SCAN is usually too narrow, so it needn't be nearer the real one than the gap without."], "caution": "The crystal's structure or ground state is in some doubt; see the notes after the results.", "structure": {"cell": {"a": 5.867, "b": 5.999, "c": 10.189, "beta": 124.9}, "sites": [["Sr", "4e", 0.2614, 0.045, 0.7497], ["Bi", "2a", 0, 0, 0], ["Sb", "2d", 0.5, 0, 0.5], ["O", "4e", 0.1774, 0.0343, 0.2713], ["O", "4e", 0.2719, 0.6879, 0.0462], ["O", "4e", 0.3715, 0.2267, 0.0539]], "relaxed_in": "r²SCAN", "starting_structure": "a calculated one from the Alexandria database"}, "values": {"r²SCAN_gap_without_the_coupling_eV": 2.6, "r²SCAN_gap_with_the_coupling_eV": 2.25, "valence_top_at": "zone-boundary point k = (0.5, 0.5, −0.5)", "conduction_bottom_at": "zone-boundary point k = (0.5, 0, 0)", "valence_spin_splitting_meV": 0, "valence_spin_splitting_coefficient_α_eV_Å": 0, "conduction_spin_splitting_meV": 0, "conduction_spin_splitting_coefficient_α_eV_Å": 0}, "ground_state": {"method": "r²SCAN", "program": "dft", "energy_above_hull_meV_per_atom": 5, "magnetic_order": "none"}, "notes_on_the_results": {"notes": ["Without the coupling, neither edge is a threefold level that lies clear of the other bands, so no split-off energy is given.", "The remaining notes are on the crystal's structure and ground state.", "Learned potentials relaxed some other structures of this formula and put them higher, and DFT didn't calculate them, so one may still be lower.", "Without spin–orbit coupling, a wide gap in r²SCAN of an oxide of Bi is typically within about 10% of the measured edge of absorption."]}, "run_times": {"this_property": ["r²SCAN+SOC single point with band energies (20 atoms, 36 k-points, with a search for the band edges over many further k-points): 18 s on 16 vCPUs (AMD EPYC)."]}}